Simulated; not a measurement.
{"formula": "Ga8SbAs7", "space_group": "F-43m", "property": "point defect", "of": {"defect": "interstitial H"}, "method": {"name": "r²SCAN supercell at one k-point, searched from several starting structures in PBEsol, corrected for its size, and set against HSE06's band edges, with the energies of the states that are stable or nearly so from a larger supercell of 128 atoms", "program": "VASP 6.6.1, with our DFT code for the band edges and the permittivity, and pydefect 0.10.1 for the correction", "known_error": "Hydrogen's levels were 0.07 eV from measured ones on average in eight semiconductors; formation energies were 0.5 eV off for Schottky and Frenkel pairs, nearly all in halides, and a like calculation of neutral oxygen vacancies was 0.8 eV off; those tests had no larger supercell."}, "notes": ["Charges from +1 to −1 were calculated, in a supercell of 64 atoms whose images lie 11.5 Å apart. There, at one mean-value k-point, away from Γ, VASP relaxed 22 defect structures with PBEsol, and then, with r²SCAN, the best at each charge that the defect held. A relaxation stops, often at its first step in the second functional, once it is predicted to gain under 4 meV more in the first or 8 meV in the second, and that gain is counted. One that runs out of steps may have up to 50 meV left. The size correction (after Kumagai and Oba) uses a static permittivity of 13.2, from our DFT code's perturbation theory with r²SCAN. That functional gives this crystal a direct gap of only 0.55 eV, so the permittivity is a rough one, from a coarse k-mesh that avoids the points of high symmetry.", "H₂ is taken as no richer than at 1000 K and 1 bar, and all else is at 0 K.", "Only its likeliest places were calculated, so a lower one may have been missed. Only the nearest neighbours are listed, so longer bonds may be left out.", "The remaining notes are on the crystal's structure and ground state.", "With spin–orbit coupling a gap in r²SCAN is usually too narrow, so it needn't be nearer the real one than the gap without."], "caution": "The crystal's structure or ground state is in some doubt; see the notes after the results.", "values": {"host_band_gap_eV": 0.91, "stable_charges": [1, -1], "transition_levels": [{"charges": "+1/-1", "above_valence_band_eV": 0.65, "below_conduction_band_eV": 0.27}], "formation_energy_with_fermi_level_at_valence_band_top_eV": {"+1": 1.55, "-1": 2.84}, "formation_energy_with_fermi_level_in_mid_gap_eV": 2.0, "growth_for_these_energies": {"favours_the_defect": "most", "chemical_potentials_from_elements_at_0_K_eV": {"H": -0.71}, "in_equilibrium_with": ["H₂ gas at 1000 K and 1 bar"]}}, "structure": {"cell": {"a": 11.455}, "sites": [["Ga", "16e", 0.1295, 0.1295, 0.1295], ["Ga", "16e", 0.6247, 0.6247, 0.6247], ["Sb", "4a", 0, 0, 0], ["As", "4b", 0.5, 0.5, 0.5], ["As", "24g", 0.0001, 0.25, 0.25]], "relaxed_in": "r²SCAN", "starting_structure": "an ordered model of a disordered alloy, made by putting other elements into a structure from the Materials Project or the Crystallography Open Database and relaxing it with the learned potential PET-OMat"}, "ground_state": {"method": "r²SCAN", "program": "our DFT code", "energy_above_hull_meV_per_atom": 18, "magnetic_order": "none"}, "notes_on_the_results": {"notes": ["Aligned by the mean electrostatic potential, HSE06's valence-band top lies 0.16 eV below r²SCAN's, and its conduction-band bottom 0.23 eV above r²SCAN's, whose gap is 0.53 eV with the supercell's settings. These values leave out spin–orbit coupling, which narrows the ground state's gap by 0.14 eV. Unless it is said below, a deep level stays put while those edges move, so its depth changes by that edge's shift.", "With r²SCAN, VASP also relaxed the states that are stable or nearly so in a larger supercell, of 128 atoms whose images lie 16.2 Å apart, and corrected them likewise. That changed their energies by +0.02 eV at +1 and +0.11 eV at −1. The results include those changes, while the structures and any other state's energy are the first cell's. Counting from the valence-band top, the first cell alone gave (+1/−1) at 0.60 eV.", "The level (+1/−1) takes more than one electron at once (negative U), and there the charge 0 lies 0.26 eV higher by a hydrogen-like estimate.", "At a charge of +1, it has 1 As at 1.51 Å. At a charge of −1, it has 1 Ga at 1.66 Å.", "The remaining notes are on the crystal's structure and ground state.", "Without spin–orbit coupling, a narrow gap in r²SCAN of a compound of Sb, Te, Hg or Tl can be too wide as well as too narrow."]}, "run_times": {"this_property": ["Our DFT code, r²SCAN single point (16 atoms, 3×3×3 k-mesh): 9 s on 4 vCPUs (Intel Xeon Platinum 8488C).", "Our DFT code, HSE06 single point (16 atoms, 4×4×4 k-mesh): 40 s on 16 vCPUs (AMD EPYC).", "Our DFT code, r²SCAN single point with band energies (16 atoms, 4×4×4 k-mesh, bands at 4 k-points): 15 s on 4 vCPUs (Intel Xeon 6975P-C).", "Our DFT code, r²SCAN DFPT permittivity and Born charges with their ground state (16 atoms, 3×3×3 k-mesh): 7.4 min on 4 vCPUs (Intel Xeon Platinum 8175M).", "Our DFT code, r²SCAN DFPT Γ-point phonons with their ground state (16 atoms, 3×3×3 k-mesh): 15 min on 16 vCPUs (AMD EPYC).", "pydefect, finite-size charge corrections, 24 runs: 2 to 4 s each on 4 vCPUs (AMD EPYC), summing to 56 s.", "Its runs, timed or not, include those on the perfect crystal, and any on an element, but not those behind its hull of competing phases."]}}